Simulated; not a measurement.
{"step": "SiH3Cl* → SiH3* + Cl*", "covered_by": "CO*, 6 in the cell, or 5.7 a nm²", "face": "δ-Ni₂Si(100)", "about": "Part of a network of reactions for the thermal atomic layer deposition of Ni2Si on itself. The slab was cut from the crystal at rev-vdW-DF2's lattice (a = 5.016, b = 3.715, c = 7.040 Å), and is 6.9 Å thick, with its lowest 44% of atoms held and Ni outermost. In rev-vdW-DF2 it had the lowest surface energy, by only 1 to 3%, of 57 endings of 9 low-index faces that aren't polar, each in its smallest cell, at chemical potentials midway between those of the film's equilibria with its two neighbouring solids. In rev-vdW-DF2's tests of this slab with Cl, CO and an adatom, a finer k-mesh than the energies' moved an energy of adsorption by up to 0.007 eV (0.5%), a wider cell (where the site was the same) by 0.009 eV (0.7%), and more held layers by 0.07 eV (5.0%), where the percentages are of those energies' mean size. The film is taken to be this form of the crystal, though it may grow in another, or be amorphous.", "method": "Plane-wave PAW DFT in our DFT code. rev-vdW-DF2 made the structures and vibrations, from starts that learned potentials proposed, and r²SCAN+rVV10, optB88-vdW and RPBE are single points on those structures. optB88-vdW is close kin to rev-vdW-DF2, so their agreement shows little. RPBE has no dispersion, so it binds large fragments too weakly, to the slab and to each other. A star marks what is adsorbed. Energies are electronic, with no zero-point energy unless they say so. PET-MAD ran with D3 dispersion. The slab is Ni48Si24, with its lowest 32 atoms held, in a cell of 1.05 nm² by 22.5 Å, with a dipole correction. Its k-mesh is 2×2 shifted for structures and 3×3 for energies, which are extrapolated from a Gaussian smearing of 0.2 eV. Each energy had a search for lower electronic states. rev-vdW-DF2's also tested for a magnet, and the other methods have spin only where it found one. In a bond or a structure the slab's atoms are marked (s) and the layer's (l), and z is from the slab's highest atom under the layer alone. Atoms count as bonded within 1.22 times the sum of their covalent radii plus 0.1 Å, and hollows of different stacking aren't told apart. Wavenumbers are with the slab held still, so by the reduced mass the stretch of a bond to one of its atoms is too low, by up to about half where that atom is much the lighter. The layer is held still too, so the stretch of a heavy atom's bond to one of its light atoms can be several times too low. The layer's copies are spectators, and whatever the equation names is added to them. Every structure has that same count, which stay whole on the slab but are arranged anew, and its energy is taken against the layer alone, as its own search arranged it, which needn't be the lowest way. What is added can squeeze the spectators into the rest of a small cell, which can cost more than on a wide face at this coverage. Only a metal atom that is added, bare or in a complex, may bond to spectators, and not if one of its ligands is their like. Any other bond to one counts as another species, and so as another step. Whether such a layer would form, or last at a process's temperature, isn't tested here. Each reactant and product is at its lowest found, in a cell of its own with the whole layer. But SiH3Cl* was sought by landing the free molecule, so a lower form may lie behind a barrier. A path may pass through such a form, and the values still count from the given one.", "the_layer_alone_in_rev-vdW-DF2": {"copies_by_their_bonds": {"C to 1 Ni": 6}}, "search": "The learned potential PET-MAD began 18 scans and 40 guesses with the bonds half made, tried tops in 80 further arrangements of the spectators, and refined the lowest. DFT tried 2 of its lowest paths, and a lower one may exist. Moves between sites, of the spectators too, are taken to be faster than the step.", "known_errors": ["Against 15 barriers of small molecules on Ru, Rh, Ir and NiAl, derived from measurements (three are those of functionals that match molecular beams, one of them RPBE), the mean absolute error was 0.41 eV (46% of the mean size) in rev-vdW-DF2, 0.50 (55%) in r²SCAN+rVV10, 0.35 (39%) in optB88-vdW and 0.16 (18%) in RPBE. On average rev-vdW-DF2 put the 7 from the gas 0.56 eV (77%) too low, the 5 splittings on the surface 0.29 eV (31%) too low and the 3 recombinations 0.28 eV (22%) too high. In rev-vdW-DF2, 29 differences between them of over 0.2 eV (0.87 on average) were 58% off, and 86% had the right sign. So rev-vdW-DF2 missed our pass mark (0.2 eV and 25%, with differences under 50% off and 85% right in sign). RPBE met it. Trends between faces are barely tested. No measured case had a halogen, a precursor or a large ligand, or was on Mo or a silicide.", "That check is of clean faces. Among spectators only two values were checked, water's binding among O on Ru and CO's barrier to burning among O on Rh (with 0.44 of a layer, against the measured 0.5), and the mean absolute error was 0.18 eV (20% of the mean size) in rev-vdW-DF2, 0.33 (37%) in r²SCAN+rVV10, 0.18 (21%) in optB88-vdW and 0.27 (30%) in RPBE. These are too few for a pass.", "A lower arrangement may exist. A fragment that is no step's reactant has seldom had such a start.", "Of 161 random states and tops on covered faces, a search twice as long from another seed found one lower by over 0.1 eV for 29 (18%), by 1.12 eV at most, and only a higher one for 25. It found one for 1 of the 2 that had none.", "In 14 random cases with no spin in the narrower cells, VASP's r²SCAN+rVV10 gave the saddles' heights over their two ends within 0.008 eV of this program's on average (1.0% of their mean size), and 0.04 eV at worst."], "outcome": "In DFT a rough band between a minimum of the reactants and one of the products showed no saddle above both, so the top is the highest minimum on it.", "top_above_the_reactants_eV": {"covered": {"rev-vdW-DF2": 0.88, "r²SCAN+rVV10": 0.93, "optB88-vdW": 0.88, "RPBE": 1.25, "range": "0.37 eV, 38% of their mean size (0.05 eV without RPBE)"}, "clean": {"rev-vdW-DF2": 0.6, "r²SCAN+rVV10": 0.62, "optB88-vdW": 0.64, "RPBE": 0.66}}, "top_above_the_free_molecule_eV": {"covered": {"rev-vdW-DF2": -0.5, "r²SCAN+rVV10": -0.72, "optB88-vdW": -0.44, "RPBE": 0.79, "range": "1.51 eV, 247% of their mean size (0.28 eV without RPBE)", "signs": "differ, but only by RPBE's"}, "clean": {"rev-vdW-DF2": -1.24, "r²SCAN+rVV10": -1.5, "optB88-vdW": -1.06, "RPBE": -0.4}}, "top_above_the_products_eV": {"covered": {"rev-vdW-DF2": 0.84, "r²SCAN+rVV10": 0.92, "optB88-vdW": 0.84, "RPBE": 0.99, "range": "0.15 eV, 17% of their mean size (0.08 eV without RPBE)"}, "clean": {"rev-vdW-DF2": 1.16, "r²SCAN+rVV10": 1.32, "optB88-vdW": 1.1, "RPBE": 1.09}}, "reaction_energy_eV": {"covered": {"rev-vdW-DF2": 0.04, "r²SCAN+rVV10": 0.01, "optB88-vdW": 0.04, "RPBE": 0.26, "range": "0.25 eV, of values near zero (0.03 eV without RPBE)", "signs": "too near zero to tell"}, "clean": {"rev-vdW-DF2": -0.56, "r²SCAN+rVV10": -0.7, "optB88-vdW": -0.46, "RPBE": -0.43}}, "rise_of_the_top_from_the_clean_face_eV": {"rev-vdW-DF2": 0.74, "r²SCAN+rVV10": 0.78, "optB88-vdW": 0.61, "RPBE": 1.19, "range": "0.58 eV, 70% of their mean size (0.17 eV without RPBE)", "signs": "agree"}, "entrance": "PET-MAD pressed the molecule through the layer onto the slab and lifted it off in several ways, and DFT relaxed only the highest point of the lowest one or two, with the height of its centre held and springs that keep its bonds from stretching far, which can raise it. A point whose layer then moved by over 0.8 Å is passed over, so the easiest way in may be lower. It lay 4.5 Å from the slab, and at -0.16 eV against the free molecule in rev-vdW-DF2. So no clear barrier over the gas was seen, but the potential may hide one further in. The layer moved by up to 0.3 Å in that relaxation, so a point further in may lie higher.", "rates": {"about": "By transition-state theory, at kT/h over the highest in free energy of the top and the two sides, with no tunnelling, diffusion or count of equivalent paths. Where two fragments meet, a constant is per site, and is to be multiplied by both coverages. The adsorbate's atoms vibrate harmonically on a rigid slab, with imaginary modes and those under 50 cm⁻¹ raised to that, which understates the entropy of what is loosely bound. They leave out the layer's own vibrations and the entropy of its arrangements.", "°C": [200, 300, 400], "forward": {"rev-vdW-DF2_zero_point_change_to_the_top_eV": 0.0, "rev-vdW-DF2_prefactor_over_the_top_at_300_°C_per_s": "1.8e+13", "log10_rate_constant_per_s": {"rev-vdW-DF2": [3.7, 5.5, 6.7], "r²SCAN+rVV10": [3.2, 5.1, 6.4], "optB88-vdW": [3.7, 5.5, 6.7], "RPBE": [-0.2, 2.2, 3.9], "range": [3.9, 3.3, 2.8], "range_without_RPBE": [0.5, 0.4, 0.3]}}, "backward": {"rev-vdW-DF2_zero_point_change_to_the_top_eV": 0.0, "rev-vdW-DF2_prefactor_over_the_top_at_300_°C_per_s": "1.7e+13", "log10_rate_constant_per_s": {"rev-vdW-DF2": [4.2, 5.9, 7.0], "r²SCAN+rVV10": [3.4, 5.2, 6.5], "optB88-vdW": [4.3, 5.9, 7.1], "RPBE": [2.7, 4.6, 5.9], "range": [1.6, 1.3, 1.2], "range_without_RPBE": [0.9, 0.7, 0.6]}}, "from_the_gas": {"about": "Of an ideal gas that is trapped at every collision, and then either leaves or takes this step, on 15 sites a nm². It assumes a free way to where the path begins, which may be a ready hole in the layer, so the real chance may be orders of magnitude lower.", "collisions_per_site_and_s_at_10_Pa": [9900.0, 9000.0, 8300.0], "log10_chance_per_collision_if_the_way_in_is_free": {"rev-vdW-DF2": [0.0, -0.1, -0.2], "r²SCAN+rVV10": [0.0, 0.0, 0.0], "optB88-vdW": [-0.1, -0.2, -0.4], "RPBE": [-12.3, -10.6, -9.4], "range": [12.3, 10.6, 9.4], "range_without_RPBE": [0.1, 0.2, 0.4]}}}, "in_rev-vdW-DF2": {"apart": {"SiH3Cl*": "Si to 2 Ni; H to 1 Ni (×2)", "Cl*": "Cl to 1 Ni and 1 Si", "SiH3*": "Si to 2 Ni; H to 1 Ni"}, "along_the_path": {"before": {"eV_against_the_top_on_the_structures_mesh": -0.25, "parting_Si1–Cl5_Å": 2.73, "bonded": "Si to 2 Ni; H to 1 Ni; Cl to 1 Ni"}, "top": {"eV_against_the_top_on_the_structures_mesh": 0.0, "parting_Si1–Cl5_Å": 3.44, "bonded": "Si to 3 Ni; H to 1 Ni; Cl to 2 Ni"}, "after": {"eV_against_the_top_on_the_structures_mesh": 0.0, "parting_Si1–Cl5_Å": 3.44, "bonded": "Si to 3 Ni; H to 1 Ni; Cl to 2 Ni"}}, "at_the_top": {"bonds_to_the_slab_Å": {"Si1–Ni(s)": [2.31, 2.36, 2.85], "H3–Ni(s)": [1.57], "Cl5–Ni(s)": [2.25, 2.54]}, "own_bonds_Å": {"Si1–H2": 1.5, "Si1–H3": 1.7, "Si1–H4": 1.5}, "bader_charge_e": -0.3, "bader_charges_e": {"Si1": 1.87, "H2": -0.64, "H3": -0.46, "H4": -0.6, "Cl5": -0.48}, "work_function_eV": {"the_layer_alone": 5.7, "with_it": 5.63}, "wavenumbers_cm-1": "81 99 119 207 229 236 394 433 634 724 897 1131 1610 2104 2141", "to_the_nearest_spectators_Å": ["Cl5–C(l) 2.98", "H2–C(l) 2.99", "Cl5–C(l) 3.43"], "structure_Å": "Si1 0.00 0.00 1.34; H2 -0.98 -1.00 1.86; H3 1.42 -0.94 1.50; H4 0.38 0.91 2.48; Cl5 -2.29 2.56 1.56; Ni(s) -0.30 -0.23 -1.48; Ni(s) -0.99 1.64 -0.03; Ni(s) 1.65 -0.82 -0.05; Ni(s) -3.67 4.15 0.15; C(l) -4.63 4.40 1.63; C(l) -3.93 -1.23 1.41; C(l) 0.90 3.80 1.31"}}, "doubts": ["Some of these results are doubtful; see the notes after them."], "notes_on_the_results": {"doubts": ["On PET-MAD 6 of 56 starts of SiH3Cl* broke up, so it may split where it reaches the slab, as most of those starts put it in a ready hole in the layer. Its state is only the lowest that stayed whole.", "On PET-MAD 8 of 40 starts of SiH3Cl* on the clean face broke up, so it may split as it lands. Its state is only the lowest that stayed whole.", "Another path has a saddle in rev-vdW-DF2, at +0.06 eV from this top."]}, "run_times": ["a search for a fragment's layers with the learned potential PET-MAD (112 atoms): 4,357 s on 16 vCPUs (AMD EPYC).", "anneals by molecular dynamics, and relaxations with a learned potential, and not DFT (84 atoms): 110 s on one shared H100.", "relaxations with a learned potential, and not DFT (84 atoms): 2 s on one shared H100.", "rev-vdW-DF2 relaxation of a slab in our DFT code, 5 runs (84 atoms): 111 to 246 s each on 16 vCPUs (AMD EPYC, Intel Xeon).", "rev-vdW-DF2 single point on a slab in our DFT code, with a search for lower electronic states, 3 runs (84 to 89 atoms): 34 to 519 s each on 16 vCPUs (AMD EPYC, Intel Xeon).", "a search for a fragment's poses with the learned potential PET-MAD (77 atoms): 383 s on 16 vCPUs (AMD EPYC).", "a search for a step's saddles with the learned potential PET-MAD, 2 runs (77 to 89 atoms): 1,248 to 3,341 s each on 16 vCPUs (AMD EPYC, Intel Xeon).", "a search for a fragment's poses among spectators with the learned potential PET-MAD (89 atoms): 798 s on 16 vCPUs (Intel Xeon).", "rev-vdW-DF2 search for a saddle and its ends in our DFT code, with the learned potential PET-MAD choosing the steps (89 atoms): 1,579 s on 16 vCPUs (Intel Xeon).", "r²SCAN+rVV10 single point on a slab in our DFT code, with a search for lower electronic states, 2 runs (84 to 89 atoms): 208 to 312 s each on 16 vCPUs (AMD EPYC, Intel Xeon).", "optB88-vdW single point on a slab in our DFT code, with a search for lower electronic states, 2 runs (84 to 89 atoms): 62 to 90 s each on 16 vCPUs (AMD EPYC, Intel Xeon).", "RPBE single point on a slab in our DFT code, with a search for lower electronic states, 2 runs (84 to 89 atoms): 42 to 74 s each on 16 vCPUs (AMD EPYC, Intel Xeon).", "rev-vdW-DF2 force constants of an adsorbate by finite differences in our DFT code (89 atoms): 518 s on 16 vCPUs (Intel Xeon)."]}